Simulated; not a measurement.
{"fragment": "BF2", "formula": "BF2", "face": "Mo(111)", "about": "Part of a network of reactions for the thermal atomic layer deposition of Mo on itself. The slab was cut from the crystal at rev-vdW-DF2's lattice (a = 3.149 Å), and is 9.7 Å thick, with its lowest 50% of atoms held. In rev-vdW-DF2 its surface energy is 8% above that of the lowest face that was tried, (110). In rev-vdW-DF2's tests of this slab with Cl, CO and an adatom, a finer k-mesh than the energies' moved an energy of adsorption by up to 0.03 eV (1.5%), a wider cell (where the site was the same) by 0.010 eV (0.6%), and more held layers by 0.06 eV (3.7%), where the percentages are of those energies' mean size.", "method": "Plane-wave PAW DFT. rev-vdW-DF2 made the structures and vibrations, from starts that learned potentials proposed, and r²SCAN+rVV10, optB88-vdW and RPBE are single points on those structures. optB88-vdW is close kin to rev-vdW-DF2, so their agreement shows little, and RPBE has no dispersion, so it binds large fragments too weakly. A star marks what is adsorbed. Each fragment is alone in its cell on a clean face, where a film that grows is crowded and rough. Energies are electronic, with no zero-point energy unless they say so. The slab is Mo84, with its lowest 42 atoms held, in a cell of 1.20 nm² by 25 Å, with a dipole correction. Its k-mesh is 2×2 shifted for structures and 3×3 shifted for energies, which are extrapolated from a Gaussian smearing of 0.2 eV. Each energy had a search for lower electronic states. rev-vdW-DF2's also tested for a magnet, and the other methods have spin only where it found one. Free molecules and solids were relaxed in rev-vdW-DF2 too, in cells and meshes of their own, and each method has one cutoff for them and the slab. Atoms count as bonded within 1.22 times the sum of their covalent radii plus 0.1 Å, and hollows of different stacking aren't told apart. Wavenumbers are with the slab held still, so by the reduced mass the stretch of a bond to one of its atoms is too low, by up to about half where that atom is much the lighter.", "search": "The learned potential PET-MAD relaxed 112 starts, which were made by docking it at random sites. It then tried 64 changes to the lowest. Another learned potential relaxed 144 more starts. DFT relaxed 4 of the proposed structures.", "known_errors": ["Against 9 binding energies of H, O and small molecules on Ru, Rh and Ir, derived from measurements, the mean absolute error was 0.33 eV (29% of the mean size) in rev-vdW-DF2, 0.49 (43%) in r²SCAN+rVV10, 0.33 (29%) in optB88-vdW and 0.29 (25%) in RPBE. In rev-vdW-DF2, all of them were too strong. RPBE's error is mostly that of NH₃ and two alkanes, which it binds too weakly or not at all. In rev-vdW-DF2, 7 differences between them of over 0.2 eV (0.61 on average) were 25% off, and 100% had the right sign. So rev-vdW-DF2 missed our pass mark (0.2 eV and 25%, with differences under 50% off and 85% right in sign). Trends between faces are barely tested. No measured case had a halogen, a precursor or a large ligand, or was on Mo or a compound.", "A random 75 early fragments were searched again, about three times as hard and from another seed. In rev-vdW-DF2 that found a state over 0.1 eV lower (3% of a mean formation energy) in 6 of them, by at most 0.8 eV. The larger ones among them had had about 50 to 65 starts on PET-MAD, where later ones have 112."], "formation_energy_eV": {"reaction": "2 HF(g) + BH3(g) → BF2* + 2.5 H2(g)", "rev-vdW-DF2": -3.66, "r²SCAN+rVV10": -3.97, "optB88-vdW": -3.7, "RPBE": -2.97, "range": "1.00 eV, 28% of their mean size (0.31 eV without RPBE)", "signs": "agree"}, "in_rev-vdW-DF2": {"bonded": "F to 1 Mo (×2); B to 3 Mo", "bonds_to_the_slab_Å": {"F1–Mo(s)": [2.42], "B2–Mo(s)": [2.22, 2.72, 2.72], "F3–Mo(s)": [2.42]}, "own_bonds_Å": {"F1–B2": 1.39, "B2–F3": 1.39}, "bader_charge_e": -0.61, "bader_charges_e": {"F1": -0.85, "B2": 1.1, "F3": -0.85}, "work_function_eV": {"clean": 4.27, "with_it": 4.39}, "d_band_centre_of_the_bonded_atoms_when_clean_eV": -0.13, "largest_move_of_a_slab_atom_Å": 0.09, "wavenumbers_cm-1": "60 69 120 190 240 389 522 958 988", "poses_and_their_eV_above_it_on_the_structures_mesh": [["F to 1 Mo (×2); B to 3 Mo", 0.0], ["B to 1 Mo; F to 1 Mo", 0.08], ["F to 1 Mo (×2); B to 3 Mo", 0.16]], "structure_Å": "F1 0.00 0.00 2.17; B2 -0.08 1.17 1.41; F3 0.44 2.22 2.16; Mo(s) 0.08 -1.19 0.06; Mo(s) -0.79 1.30 -0.69; Mo(s) 0.94 3.29 0.06"}, "run_times": ["a search for a fragment's poses with the learned potential PET-MAD (87 atoms): 600 s on 16 vCPUs (AMD EPYC).", "relaxations with a learned potential, and not DFT (87 atoms): 19 s on one shared H100.", "rev-vdW-DF2 relaxation of a slab, 5 runs (84 to 87 atoms): 71 to 246 s each on 16 vCPUs (AMD EPYC, Intel Xeon).", "rev-vdW-DF2 single point on a slab, with a search for lower electronic states, 4 runs (84 to 87 atoms): 55 to 929 s each on 16 vCPUs (AMD EPYC, Intel Xeon).", "r²SCAN+rVV10 single point on a slab, with a search for lower electronic states, 2 runs (84 to 87 atoms): 183 to 282 s each on 16 vCPUs (AMD EPYC).", "optB88-vdW single point on a slab, with a search for lower electronic states, 2 runs (84 to 87 atoms): 81 to 91 s each on 16 vCPUs (AMD EPYC, Intel Xeon).", "RPBE single point on a slab, with a search for lower electronic states, 2 runs (84 to 87 atoms): 140 to 168 s each on 16 vCPUs (AMD EPYC, Intel Xeon).", "rev-vdW-DF2 force constants of an adsorbate by finite differences in the DFT code (87 atoms): 411 s on 16 vCPUs (AMD EPYC)."]}